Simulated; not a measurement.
{"formula": "NaPuBr4", "space_group": "C2/m", "property": "Bader charges", "method": {"name": "r²SCAN+rVV10, with Bader's analysis of the density", "program": "our DFT code", "known_error": "In our tests on over 100 crystals, our DFT code's and VASP's mean charges of an element differed by 0.01 e in the median, and by about 0.3 e at most, in perchlorates, where our DFT code's match a calculation with all the electrons."}, "notes": ["A Bader charge is not an oxidation state: in a salt it's usually smaller, and in an alloy it also counts how the atoms share the space.", "Our own script averages the atoms' charges, and gives any maximum of the density on a bond between two like atoms of a non-metal or metalloid to those atoms.", "The values leave out spin–orbit coupling.", "The remaining notes are on the crystal's structure and ground state.", "A partly filled 5f shell has several states in r²SCAN, and a calculation can end in one that is up to 0.1 eV per atom above the lowest, with another gap and another ranking of the magnetic orders.", "r²SCAN puts the filled 5f levels of plutonium too high and the empty ones too low, so the real gap may be much wider than r²SCAN's, as it was by 1.5 to 2 eV in our tests of three dioxides.", "With spin–orbit coupling a gap in r²SCAN+rVV10 is usually too narrow, so it needn't be nearer the real one than the gap without.", "r²SCAN+rVV10 can choose the wrong magnetic order, or give one to a crystal that really has none."], "caution": "The crystal's structure or ground state is in some doubt; see the notes after the results.", "structure": {"cell": {"a": 12.597, "b": 4.356, "c": 7.326, "beta": 100.9}, "sites": [["Na", "2a", 0, 0, 0], ["Pu", "2d", 0, 0.5, 0.5], ["Br", "4i", 0.1279, 0, 0.3882], ["Br", "4i", 0.3777, 0, 0.1358]], "relaxed_in": "r²SCAN+rVV10", "starting_structure": "a calculated one from the Alexandria database"}, "values": {"mean_charges_e": {"Na": 0.88, "Pu": 1.91, "Br": -0.7}, "mean_basin_volumes_Å3": {"Na": 9.7, "Pu": 21.4, "Br": 40.8}}, "ground_state": {"method": "r²SCAN+rVV10", "program": "our DFT code", "energy_above_hull_meV_per_atom": 44, "magnetic_order": "antiferromagnetic"}, "notes_on_the_results": {"notes": ["The remaining notes are on the crystal's structure and ground state.", "The ground state's moments on plutonium are the spins alone, without the orbital moments that spin–orbit coupling brings. The real moments on plutonium, and their order, may be quite different, or they may vanish."]}, "run_times": {"this_property": ["Our DFT code, r²SCAN+rVV10 single point with Bader charges (12 atoms, 120 k-points, spin-polarised): 87 s on 16 vCPUs (Intel Xeon)."]}}